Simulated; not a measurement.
{"formula": "RbK2P", "space_group": "Fm-3m", "property": "band gap", "method": {"name": "HSE06, without phonons or spin–orbit coupling, but for the values that name the coupling", "program": "dft", "known_error": "In our tests on 150 semiconductors to which it gave 1 to 4 eV, HSE06 missed the measured gap by 0.3 eV on average, and was up to about 1 eV too narrow in ionic ones."}, "structure": {"cell": {"a": 7.912}, "sites": [["Rb", "4a", 0, 0, 0], ["K", "8c", 0.25, 0.25, 0.25], ["P", "4b", 0.5, 0.5, 0.5]], "relaxed_in": "r²SCAN+rVV10", "starting_structure": "a calculated one from the Alexandria database"}, "values": {"band_gap_eV": 1.81, "gap_type": "indirect", "valence_top_at": "X", "conduction_bottom_at": "Γ", "least_direct_gap_eV": 1.85, "least_direct_gap_at": "Γ", "band_gap_with_spin_orbit_eV": 1.8}, "ground_state": {"method": "r²SCAN+rVV10", "program": "dft", "energy_above_hull_meV_per_atom": 4, "band_gap_eV": 1.61, "magnetic_order": "none"}, "notes_on_the_results": {"notes": ["The gap with spin–orbit coupling is HSE06's, less the 0.01 eV that the coupling takes from the gap in r²SCAN on this structure.", "The remaining notes are on the crystal's structure and ground state.", "An estimate puts this formula's other structure higher. It rests on a stored DFT result in the DFT code's r²SCAN, shifted by a fit to the scale of the DFT code's r²SCAN+rVV10. Only the shift depends on a structure that a learned potential relaxed."]}, "run_times": {"this_property": ["HSE06 single point (4 atoms, 4×4×4 k-mesh): 6 s on 16 vCPUs (Intel Xeon).", "r²SCAN single point, 2 runs (4 atoms): 2 s (7×7×7 k-mesh) and 3 s (4×4×4 k-mesh) on 4 vCPUs (AMD EPYC).", "r²SCAN single point with band energies, 2 runs (4 atoms, 4×4×4 k-mesh): 3 s (bands at 6 k-points) and 4 s (bands at 33 k-points) on 4 vCPUs (AMD EPYC).", "r²SCAN+SOC single point with band energies (4 atoms, 4×4×4 k-mesh, with a search for the band edges over many further k-points): 3 s on 16 vCPUs (AMD EPYC).", "Together these used 3.2 vCPU-minutes.", "Of these, the runs added for a study of the band edges with spin–orbit coupling (methods run: r²SCAN, r²SCAN+SOC) used 96 vCPU-seconds.", "A calculation may also rest on runs that weren't added for it."]}}